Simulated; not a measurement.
{"formula": "NiMn2Te2", "space_group": "Ibam", "property": "relaxed structure and formation energy", "method": {"name": "r²SCAN+rVV10", "program": "dft"}, "notes": ["A learned potential took the relaxation's first steps, and DFT finished it. No distortion of lower symmetry was looked for, except any that an order of spins or orbitals brings, so the crystal may be unstable against one.", "The values with spin–orbit coupling rest on a further run, with no atom moved and the spins started along c. All the others leave it out.", "The hull is built from a list of measured and predicted phases of these elements, in the same method. Most of those were relaxed by a learned potential and then loosely by DFT, which in a few left the potential's cell as it was.", "In our tests the cohesive energies of 22 transition metals missed by 0.4 eV per atom on average, and a compound carries its elements' errors in proportion.", "Our list of phases has no other structure of this formula, so none was compared.", "Without a U, the gap in r²SCAN+rVV10 of a compound with moments on an open d shell can be several times too narrow.", "r²SCAN+rVV10 can choose the wrong magnetic order, or give one to a crystal that really has none."], "caution": "Some of these results are doubtful; see the notes after them.", "structure": {"cell": {"a": 6.099, "b": 11.679, "c": 5.616}, "sites": [["Ni", "4a", 0, 0, 0.25], ["Mn", "8j", 0.1913, 0.3913, 0], ["Te", "8j", 0.2417, 0.1388, 0]], "relaxed_in": "r²SCAN+rVV10", "before_relaxation": {"source": "a calculated one from the Alexandria database", "space_group": "Ibam", "cell": {"a": 6.19, "b": 14.322, "c": 4.879}, "sites": [["Ni", "4a", 0, 0, 0.25], ["Mn", "8j", 0.1534, 0.4352, 0], ["Te", "8j", 0.2333, 0.1307, 0]]}}, "values": {"formation_energy_eV_per_atom": -0.365, "energy_above_hull_meV_per_atom": 94, "cohesive_energy_eV_per_atom": 3.73, "band_gap_eV": 0.4, "gap_is_direct": true, "least_direct_gap_eV": 0.4, "density_g_per_cm3": 7.04, "volume_Å3_per_atom": 20.0, "magnetic_order": "antiferromagnetic", "kind_of_order_is_decided_in_this_method": true, "net_moment_μB_per_formula_unit": 0.0, "formation_energy_with_spin_orbit_eV_per_atom": -0.355, "band_gap_with_spin_orbit_eV": 0.38, "dimensions_of_bonding": 3, "is_polar": false, "nearest_neighbours_Å": {"Ni–Te": 2.6, "Ni–Mn": 2.67}, "neighbours": {"Ni": "4 Te at 2.60 Å, 4 Mn at 2.67 Å and 2 Ni at 2.81 Å [NiTe₄ tetrahedron, angles 103 to 115°]", "Mn": "2 Ni at 2.67 Å, 6 Te (5 at 2.76 to 2.96 and 1 at 3.38 Å) and 1 Mn at 3.45 Å [MnTe₆ octahedron, uneven bonds, angles 78 to 105°]", "Te": "2 Ni at 2.60 Å and 6 Mn (5 at 2.76 to 2.96 and 1 at 3.38 Å)"}, "lowest_mixture_of_other_formulas": [{"formula": "MnTe", "space_group": "P4/nmm", "share_of_atoms": 0.7, "formation_energy_eV_per_atom": -0.568, "structure_is_from": "our own calculations"}, {"formula": "MnNi3", "space_group": "Pm-3m", "share_of_atoms": 0.2, "formation_energy_eV_per_atom": -0.205, "structure_is_from": "the Materials Project"}, {"formula": "NiTe", "space_group": "R3m", "share_of_atoms": 0.1, "formation_energy_eV_per_atom": -0.208, "structure_is_by_analogy": true}], "energy_above_that_mixture_meV_per_atom": 94}, "notes_on_the_results": {"notes": ["The crystal's relaxation moved far from the starting structure.", "Through its 4 Te, Ni shares faces with 4 Mn, edges with 2 Ni, and corners with 12 Mn. Through its 6 Te, Mn shares faces with 2 Ni, edges with 12 Mn, and corners with 6 Ni and 6 Mn (Mn–Te–Mn 158 to 178°).", "The crystal's strongest bonds, judged by their lengths, formed layers before its relaxation, and now form a three-dimensional network. A bond that joins them, Mn–Te, has shortened from 4.39 to 2.96 Å.", "The formation energy is relative to ferromagnetic fcc Ni, antiferromagnetic δ-Mn (lower in r²SCAN+rVV10 than its usual form) and trigonal Te.", "The MnTe in the mixture lies 12 meV per atom below its usual form, which is in space group P6_3/mmc (COD 1537607).", "The band gap is direct, at Γ.", "Spin–orbit coupling changes the gap by at most a third, and on average narrows the direct gaps by under a third of the least one, so the bands are taken not to be inverted by it."], "on_the_method": {"known_error": "On compounds with a large volume per atom in our tests, it missed measured formation enthalpies by 0.06 eV per atom and volumes by 1.7% on average. Its competing phases and elements may have used any of our builds. Put on one zero, their energies agreed within 0.13 meV per atom in nine of ten, but about one magnetic run in fifty ended in another state."}}, "run_times": {"relaxation_and_ground_state": ["The learned potential PET-OMat, first guess at the structure, which DFT may not use (10 atoms): 7 s on 4 vCPUs (Intel Xeon).", "r²SCAN+rVV10 single point, 7 runs (10 atoms, spin-polarised): from 15 s to 55 s (both of those: 147 k-points, light settings) on 4 vCPUs, summing to 2.9 min.", "r²SCAN+rVV10 single point, 30 runs (spin-polarised): from 5 s (10 atoms, 160 k-points, light settings) to 53 s (20 atoms, 128 k-points, light settings) on 16 vCPUs, summing to 9.4 min.", "r²SCAN+rVV10 relaxation, 14 runs (spin-polarised): from 8 s (10 atoms, 200 k-points, 2 steps) to 2.4 min (20 atoms, 48 k-points, 13 steps) on 16 vCPUs, summing to 8.6 min.", "r²SCAN+rVV10 single point with band energies, 3 runs (10 atoms, 240 k-points, spin-polarised): from 12 s (bands at 11 k-points) to 23 s (bands at 115 k-points) on 16 vCPUs, summing to 53 s.", "r²SCAN+rVV10 single point with band energies (10 atoms, 72 k-points, bands at 9 k-points, spin-polarised): 36 s on 4 vCPUs (Intel Xeon).", "r²SCAN+rVV10+SOC single point with band energies, 2 runs (10 atoms, 72 k-points): 15 s (with a search for the band edges over many further k-points) and 27 s (bands at 9 k-points) on 16 vCPUs.", "Together these used 5.5 vCPU-hours."]}}